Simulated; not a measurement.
{"formula": "Cr4InGeC2", "space_group": "P-6m2", "property": "plasma frequency and Fermi velocity", "method": {"name": "r²SCAN", "program": "The DFT code and BoltzTraP2 26.3.1", "known_error": "In our tests on 28 metals, its plasma frequencies missed the measured ones by 13% in the median and were mostly too high, most of all in the magnets Fe and FeSn, at 1.7 and 2.6 times the measured."}, "notes": ["BoltzTraP2 interpolated the bands from 192 irreducible k-points. The sums over the Fermi surface are at 300 K, without spin–orbit coupling. The plasma frequency is Drude's, unscreened. All electrons are taken to have one mean free path λ, which isn't calculated. Correlations that make electrons heavier are left out.", "These are the figures of the magnetic order that is given, and can change much with that order.", "The remaining notes are on the crystal's structure and ground state.", "r²SCAN puts the magnetic metals Cr, Fe and Co too low in energy beside many of their compounds, so one that has been made can seem unstable, most of all where that element is among its competing phases.", "r²SCAN can give a metal moments that are too large, or that the real one lacks, and can choose the wrong order."], "structure": {"cell": {"a": 3.053, "c": 12.648}, "sites": [["Cr", "2g", 0, 0, 0.3422], ["Cr", "2h", "1/3", "2/3", 0.1834], ["In", "1a", 0, 0, 0], ["Ge", "1d", "1/3", "2/3", 0.5], ["C", "2i", "2/3", "1/3", 0.2618]], "relaxed_in": "r²SCAN", "starting_structure": "a calculated one from the Open Quantum Materials Database"}, "values": {"plasma_frequency_eV": 3.24, "rms_fermi_velocity_1e5_m_per_s": 3.4, "resistivity_times_mean_free_path_1e-16_ohm_m2": 17.6, "lowest_plasma_frequency_eV": 1.58, "highest_plasma_frequency_eV": 3.8, "resistivity_times_mean_free_path_along_best_axis_1e-16_ohm_m2": 12.7, "resistivity_times_mean_free_path_along_worst_axis_1e-16_ohm_m2": 76.0, "spin_polarisation_of_current_percent": -2}, "ground_state": {"method": "r²SCAN", "program": "dft", "energy_above_hull_meV_per_atom": 2, "magnetic_order": "ferrimagnetic"}, "notes_on_the_results": {"notes": ["The plasma frequency is 3.80 eV in the ab plane and 1.58 along c, with a root mean square of 3.24.", "The resistivity times λ is 12.7 × 10⁻¹⁶ Ω m² in the ab plane and 76.0 along c, with a harmonic mean of 17.6.", "The mean plasma frequency is 2.26 eV for the majority spin and 2.32 eV for the minority spin, which add in squares. In these sums the two spins have 0.22 and 0.22 states per eV and atom, with root-mean-square velocities of 3.36 and 3.45 × 10⁵ m/s. With one relaxation time, the current's spin polarisation is 2%, in favour of the minority spin."]}, "run_times": {"this_property": ["r²SCAN single point with band energies, 3 runs (8 atoms, 1,024 k-points, spin-polarised): from 17 s (bands at 81 k-points) to 24 s (bands at 320 k-points) on 16 vCPUs (AMD EPYC), summing to 58 s.", "BoltzTraP2, band interpolation and Boltzmann transport, 2 runs (8 atoms, 12 bands): 6 s (81 irreducible k-points) and 7 s (192 irreducible k-points) on 4 vCPUs (AMD EPYC).", "Together these used 16 vCPU-minutes."]}}